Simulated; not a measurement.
{"formula": "B13C2", "space_group": "R-3m", "property": "core-level shift in X-ray photoemission", "of": {"line": "C 1s", "reference": "graphite, in space group 194"}, "method": {"name": "r²SCAN without spin–orbit coupling, with a core electron lifted to the Fermi level on one atom in a supercell of 60 atoms, and the valence electrons relaxed (ΔSCF). Our own script subtracts the reference crystal's result", "program": "VASP 6.6.1", "known_error": "In our tests on 43 lines of metals it missed the measured shifts by 0.3 eV on average, and Pd's and Pt's in intermetallics were about 0.6 too high."}, "notes": ["A positive shift is a higher binding energy than the reference's. The initial-state part is from the level's depth in the ground state, and the screening part is positive where the hole is screened less well than in the reference. Satellites, vibrations and surfaces are left out.", "The level's depth is from the crystal's own cell, and the screening part from two runs of the supercell with the same settings, with the hole and without. There the hole's atom is a species of its own, and the others may have softer PAW files.", "The reference was calculated at its measured structure."], "values": {"binding_energy_from_the_fermi_level_eV": 281.09, "binding_energy_shift_eV": -3.31, "initial_state_part_eV": -3.18, "screening_part_eV": -0.13, "counted_from": "the Fermi level", "reference_counted_from": "the Fermi level"}, "structure": {"cell": {"a": 5.646, "c": 12.091}, "sites": [["B", "3a", 0, 0, 0], ["B", "18h", 0.1054, 0.8946, 0.3868], ["B", "18h", 0.1616, 0.8384, 0.1418], ["C", "6c", 0, 0, 0.1189]], "relaxed_in": "r²SCAN", "starting_structure": "a calculated one from the Materials Project"}, "ground_state": {"method": "r²SCAN", "program": "our DFT code", "energy_above_hull_meV_per_atom": 0, "magnetic_order": "none"}, "run_times": {"this_property": ["VASP, r²SCAN ground state with its core levels, 2 runs: 23 s (4 atoms, 7,290 k-points) and 33 s (15 atoms, 784 k-points) on 16 vCPUs (AMD EPYC).", "VASP, r²SCAN ΔSCF core-level binding energy from a ground state and a core-hole run, 2 runs: 2.4 min (60 atoms, 54 k-points) and 6.3 min (96 atoms, 48 k-points) on 16 vCPUs (AMD EPYC).", "Together these used 2.6 vCPU-hours.", "Its runs, timed or not, include those on its reference."]}}